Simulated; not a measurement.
{"material": "YAu on InAlP₂(001)", "family": "metallic compounds on III–V and II–VI semiconductors", "design": {"semiconductor": "InAlP2", "face": "(001)", "contact": "YAu"}, "name": "YAu on InAlP₂(001)", "semiconductor": "InAlP2", "semiconductor_face": "(001)", "contact": "YAu", "contact_structure": "relaxed from COD 1510318", "contact_space_group": "Pm-3m", "spin": "none, so any magnetic order is left out", "terminating_element": null, "segregated_element": null, "method": "Periodic cells of alternating semiconductor and contact, each with two interfaces and its own orientation of the contact, which takes the strain. The learned potential PET-MAD chose each cell's endings and arrangement. Our DFT code then relaxed all but the semiconductor's middle in r²SCAN (PAW, 480 eV). A barrier joins r²SCAN's Fermi level to the bulk's HSE06 band edges through the electrostatic potential in that middle, with spin–orbit coupling in the valence edge. It and the interface energy are means of the cell's two interfaces. The interface energy is against the bulk semiconductor and the strained contact, whose strain energy is the learned potential's, at the chemical potentials given, which are in the middle of any range that is left free, and against the pure element for any added atoms. That with no reservoir has each cell at the potentials that favour it least, of those that the two crystals allow with the difference between the two mixed elements held as given. A relaxation has settled once its forces are under 0.12 eV/Å and the next step promises under 0.03 eV, or once they are under 0.35 eV/Å and two steps have gained under 0.03 eV.", "check_against_measurements": {"summary": "This method failed its comparison with measurements on such contacts. Against 47 published barriers of cleanly laid contacts on III–V crystals, nearly all pure metals and two on an antimony-covered face, it was 0.30 eV off (root mean square), and 0.19 eV too low on average. The difference between two contacts on one crystal was 0.22 eV off, which is worse than the 0.17 eV of predicting none, though the difference between two semiconductors under one metal did beat that. These compounds, the ordered alloys and interface energies are unchecked. So these values are this method's, and aren't known to be a real contact's.", "properties": {}}, "notes": ["every interface is clean and at 0 K; the search lets the outer 3 to 4 Å of each crystal mix, which for a reactive metal can take up most or all of the contact, as that may be only 11 Å thick", "the search is short and can miss the lowest arrangement, and the barriers have no image lowering or band bending", "the k-mesh is shifted to leave out the zone's centre, so states at a band's very edge aren't sampled; a negative barrier means that the Fermi level lies in the band, and its size is rough", "VASP supplied the band edges' small steps from the k-mesh to the true extrema, and the spin–orbit shift", "the two mixed elements' chemical potentials differ as the energies of formation of InP and AlP do, or as nearly as the contact allows", "InAlP₂ is an ordered crystal, which stands for the alloy with equal parts"], "caution": "Some of these results are doubtful; see the notes after them.", "electron_barrier_eV": 1.14, "hole_barrier_eV": 1.09, "hse06_band_gap_eV": 2.23, "interface_energy_J_per_m2": -0.4, "interface_energy_with_no_reservoir_J_per_m2": 0.29, "values_are": "means over the cells", "cells_without_a_result": 0, "barrier_standard_error_eV": 0.14, "barrier_standard_error_is": "from the 0.14 eV by which such a contact's cells usually scatter", "chemical_potentials_against_the_elements_eV": {"In": -0.36, "Al": -1.1, "P": -0.36, "Y": -0.94, "Au": -0.94}, "cells": [{"contact_face": "(100)", "contact_strains_percent": [0.1, 0.1], "area_angstrom2": 64.4, "formula": "Al16Au20In16P37Y24", "electron_barrier_eV": 1.14, "hole_barrier_eV": 1.09, "interface_energy_J_per_m2": -0.4, "rough_electron_barriers_at_the_semiconductors_upper_and_lower_faces_from_the_field_in_its_middle_eV": [1.07, 1.21], "k_mesh": [4, 4, 1], "largest_force_eV_per_angstrom": 0.053, "relaxation_settled": true, "thickest_mixed_layer_angstrom": 0.0, "contact_atoms": 44, "contact_atoms_over_3.6_angstrom_from_the_semiconductors": 28, "structure_from_the_learned_potential": {"lattice_angstrom": [[8.024, 0.0, 0.0], [0.0, 8.024, 0.0], [-0.45, 2.234, 40.716]], "species": ["Au", "Au", "Au", "Au", "Au", "Y", "Y", "Y", "P", "P", "Y", "P", "P", "In", "In", "In", "In", "P", "P", "P", "P", "Al", "Al", "Al", "Al", "P", "P", "P", "P", "In", "In", "In", "In", "P", "P", "P", "P", "Al", "Al", "Al", "Al", "P", "P", "P", "P", "In", "In", "In", "In", "P", "P", "P", "P", "Al", "Al", "Al", "Al", "P", "P", "P", "P", "In", "In", "In", "In", "P", "P", "P", "P", "Al", "Al", "Al", "Al", "P", "P", "P", "P", "P", "Y", "Y", "Y", "Y", "Y", "Au", "Au", "Au", "Au", "Au", "Y", "Y", "Y", "Y", "Y", "Au", "Au", "Au", "Au", "Au", "Y", "Y", "Y", "Y", "Y", "Au", "Au", "Au", "Au", "Au", "Y", "Y", "Y", "Y", "Y"], "cartesian_positions_angstrom": [[7.46, 4.158, -15.244], [4.166, 2.421, -14.989], [5.672, 7.38, -14.945], [2.626, 5.851, -14.894], [1.201, 0.987, -14.872], [3.385, 8.055, -12.734], [3.414, 4.019, -12.549], [7.382, 8.043, -12.552], [1.408, 2.06, -12.269], [1.414, 6.018, -12.288], [7.412, 4.029, -12.4], [5.431, 2.04, -12.259], [5.411, 6.004, -12.252], [2.001, 1.439, -9.773], [2.012, 6.603, -9.78], [6.004, 1.457, -9.747], [6.007, 6.611, -9.753], [0.004, 2.021, -8.303], [4.002, 2.019, -8.298], [0.006, 6.014, -8.316], [4.007, 6.021, -8.304], [4.04, 4.02, -7.008], [0.034, 4.02, -7.009], [-0.013, 0.004, -6.981], [3.994, 0.007, -6.971], [6.006, -0.001, -5.687], [6.046, 4.013, -5.708], [1.99, -0.0, -5.683], [2.034, 4.013, -5.703], [6.018, 6.018, -4.14], [6.018, 2.006, -4.14], [2.006, 6.018, -4.14], [2.006, 2.006, -4.14], [0.0, 6.018, -2.588], [0.0, 2.006, -2.588], [4.012, 6.018, -2.588], [4.012, 2.006, -2.588], [0.0, 0.0, -1.294], [8.024, 4.012, -1.294], [4.012, 8.024, -1.294], [4.012, 4.012, -1.294], [6.018, 0.0, 0.0], [6.018, 4.012, 0.0], [2.006, 0.0, 0.0], [2.006, 4.012, 0.0], [6.018, 6.018, 1.552], [6.018, 2.006, 1.552], [2.006, 6.018, 1.552], [2.006, 2.006, 1.552], [0.0, 6.018, 3.104], [0.0, 2.006, 3.104], [4.012, 6.018, 3.104], [4.012, 2.006, 3.104], [0.0, 0.0, 4.398], [8.024, 4.012, 4.398], [4.012, 8.024, 4.398], [4.012, 4.012, 4.398], [6.013, -0.003, 5.67], [6.015, 4.002, 5.703], [2.013, 0.002, 5.728], [2.009, 3.997, 5.68], [6.057, 6.038, 7.226], [5.945, 1.974, 7.237], [2.023, 5.972, 7.242], [2.014, 2.041, 7.274], [7.977, 1.968, 8.745], [4.048, 5.994, 8.767], [0.029, 5.906, 8.831], [3.985, 2.095, 8.909], [0.135, 7.978, 9.978], [3.951, 8.008, 10.019], [7.405, 3.891, 10.063], [4.731, 4.114, 10.136], [6.074, 7.804, 11.223], [2.008, 7.961, 11.533], [0.502, 3.347, 12.099], [3.795, 4.822, 12.253], [5.384, 1.554, 12.355], [2.872, 2.351, 12.978], [1.39, 5.662, 13.187], [6.189, 4.028, 13.189], [7.866, 0.811, 13.259], [4.5, 7.186, 13.435], [7.016, 6.414, 15.021], [5.354, 1.679, 15.147], [0.642, 3.163, 15.188], [3.693, 4.683, 15.183], [2.122, 8.021, 15.258], [4.567, 7.169, 16.938], [1.366, 5.579, 16.878], [6.18, 3.991, 16.88], [2.981, 2.36, 16.883], [7.726, 0.803, 16.899], [6.989, 6.393, 18.601], [3.76, 4.79, 18.788], [0.531, 3.172, 18.766], [5.382, 1.592, 18.825], [2.144, 7.987, 18.633], [4.573, 7.193, 20.544], [1.346, 5.593, 20.505], [6.173, 4.012, 20.529], [2.953, 2.363, 20.482], [7.782, 0.744, 20.532], [6.969, 6.407, 22.365], [3.801, 4.796, 22.278], [0.516, 3.204, 22.224], [5.416, 1.559, 22.259], [2.129, 7.958, 22.254], [4.518, 7.186, 24.201], [1.412, 5.586, 24.134], [6.182, 3.924, 24.205], [2.946, 2.352, 24.012], [7.792, 0.858, 24.213]]}, "structure_relaxed_in_r2scan": {"lattice_angstrom": [[8.024, 0.0, 0.0], [0.0, 8.024, 0.0], [-0.426, 2.252, 40.723]], "species": ["Au", "Au", "Au", "Au", "Au", "Y", "Y", "Y", "P", "P", "Y", "P", "P", "In", "In", "In", "In", "P", "P", "P", "P", "Al", "Al", "Al", "Al", "P", "P", "P", "P", "In", "In", "In", "In", "P", "P", "P", "P", "Al", "Al", "Al", "Al", "P", "P", "P", "P", "In", "In", "In", "In", "P", "P", "P", "P", "Al", "Al", "Al", "Al", "P", "P", "P", "P", "In", "In", "In", "In", "P", "P", "P", "P", "Al", "Al", "Al", "Al", "P", "P", "P", "P", "P", "Y", "Y", "Y", "Y", "Y", "Au", "Au", "Au", "Au", "Au", "Y", "Y", "Y", "Y", "Y", "Au", "Au", "Au", "Au", "Au", "Y", "Y", "Y", "Y", "Y", "Au", "Au", "Au", "Au", "Au", "Y", "Y", "Y", "Y", "Y"], "cartesian_positions_angstrom": [[7.419, 4.164, -15.23], [4.14, 2.414, -14.955], [5.648, 7.273, -14.879], [2.597, 5.871, -14.885], [1.184, 0.947, -14.869], [3.438, 8.067, -12.717], [3.478, 4.039, -12.513], [7.443, 8.061, -12.5], [1.468, 2.07, -12.268], [1.474, 6.016, -12.31], [7.478, 4.036, -12.38], [5.487, 2.062, -12.269], [5.481, 6.027, -12.281], [1.98, 1.434, -9.774], [2.005, 6.601, -9.792], [5.993, 1.467, -9.757], [6.0, 6.61, -9.763], [-0.008, 2.025, -8.298], [3.987, 2.022, -8.305], [0.002, 6.006, -8.322], [4.002, 6.011, -8.314], [4.031, 4.018, -7.009], [0.023, 4.02, -7.007], [-0.027, -0.0, -6.991], [3.979, 0.003, -6.986], [5.991, -0.001, -5.69], [6.035, 4.013, -5.702], [1.978, -0.001, -5.684], [2.025, 4.015, -5.698], [6.018, 6.018, -4.14], [6.018, 2.006, -4.14], [2.006, 6.018, -4.14], [2.006, 2.006, -4.14], [0.0, 6.018, -2.588], [0.0, 2.006, -2.588], [4.012, 6.018, -2.588], [4.012, 2.006, -2.588], [0.0, 0.0, -1.294], [8.024, 4.012, -1.294], [4.012, 8.024, -1.294], [4.012, 4.012, -1.294], [6.018, 0.0, 0.0], [6.018, 4.012, 0.0], [2.006, 0.0, 0.0], [2.006, 4.012, 0.0], [6.018, 6.018, 1.552], [6.018, 2.006, 1.552], [2.006, 6.018, 1.552], [2.006, 2.006, 1.552], [0.0, 6.018, 3.104], [0.0, 2.006, 3.104], [4.012, 6.018, 3.104], [4.012, 2.006, 3.104], [0.0, 0.0, 4.398], [8.024, 4.012, 4.398], [4.012, 8.024, 4.398], [4.012, 4.012, 4.398], [6.014, -0.005, 5.668], [6.016, 4.005, 5.71], [2.01, 0.002, 5.735], [2.007, 4.004, 5.677], [6.055, 6.045, 7.228], [5.947, 1.966, 7.232], [2.017, 5.971, 7.247], [2.023, 2.048, 7.267], [7.985, 1.972, 8.725], [4.04, 5.997, 8.759], [0.023, 5.913, 8.834], [3.991, 2.1, 8.894], [0.131, 7.991, 9.959], [3.942, 8.013, 9.988], [7.433, 3.888, 10.05], [4.726, 4.114, 10.117], [6.046, 7.862, 11.18], [2.014, 7.994, 11.511], [0.52, 3.387, 12.077], [3.817, 4.801, 12.229], [5.397, 1.576, 12.366], [2.87, 2.35, 13.038], [1.421, 5.697, 13.187], [6.219, 4.044, 13.237], [7.869, 0.82, 13.207], [4.55, 7.178, 13.411], [7.046, 6.409, 15.033], [5.297, 1.691, 15.15], [0.632, 3.13, 15.247], [3.683, 4.676, 15.144], [2.15, 8.035, 15.296], [4.569, 7.164, 16.938], [1.375, 5.593, 16.88], [6.18, 4.002, 16.877], [2.988, 2.366, 16.896], [7.724, 0.785, 16.874], [7.0, 6.376, 18.639], [3.778, 4.794, 18.841], [0.55, 3.174, 18.758], [5.363, 1.554, 18.832], [2.136, 8.01, 18.633], [4.571, 7.184, 20.583], [1.347, 5.592, 20.556], [6.19, 4.004, 20.568], [2.948, 2.361, 20.512], [7.773, 0.752, 20.555], [6.96, 6.393, 22.362], [3.807, 4.757, 22.272], [0.534, 3.203, 22.272], [5.402, 1.572, 22.26], [2.111, 7.963, 22.326], [4.5, 7.166, 24.247], [1.409, 5.594, 24.234], [6.184, 3.898, 24.347], [2.98, 2.353, 24.087], [7.781, 0.878, 24.264]]}}], "notes_on_the_results": {"notes": ["in cell 1 the two interfaces together are rich in the semiconductor's anions, as the search could choose among a face's endings and add atoms; a real contact with fewer to draw on could have another barrier", "a negative interface energy may mean that the two crystals gain by reacting, or may come from where a free chemical potential was put in its range. The barrier is that of the arrangements found, and another search could give a different one", "the search could add or remove atoms at the chemical potentials given, as if from a reservoir, and the interface energy includes what that gained; had the two crystals been their only source, with pure elements left over or the alloy's proportions shifted, the same cells would give 0.29 J/m², or less if those elements reacted in turn", "along (001) this ordered alloy is a stack of pure planes, and the search tried only three of each face's four endings, so which parent compound's layer meets the contact, and a surplus of up to a plane, may come from that limit or from only a slight preference"]}, "run_times": ["structure search with the learned potential PET-MAD (113 atoms): 343 s on 16 vCPUs (Intel Xeon).", "r²SCAN relaxation in our DFT code (113 atoms): 74 s on 16 vCPUs (AMD EPYC).", "r²SCAN single point in our DFT code (113 atoms): 344 s on 16 vCPUs (AMD EPYC)."]}